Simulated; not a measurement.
{"formula": "LaAsO", "space_group": "P2_1/m", "property": "relaxed structure and formation energy", "method": {"name": "r²SCAN", "program": "dft", "known_error": "On oxides and halides in our tests, it missed measured formation enthalpies by 0.07 eV per atom and volumes by 1% on average. Its competing phases and elements may have used any of our builds. Put on one zero, their energies agreed within 0.13 meV per atom in nine of ten, but about one magnetic run in fifty ended in another state."}, "notes": ["DFT took every step of the relaxation. No distortion of lower symmetry was looked for, except any that an order of spins or orbitals brings, so the crystal may be unstable against one.", "The hull is built from a list of measured and predicted phases of these elements, in the same method. Most of those were relaxed by a learned potential and then loosely by DFT, which in a few left the potential's cell as it was.", "The states at the Fermi level are averaged over about 0.1 eV.", "The formation energy is relative to double hcp La, black As (not its usual form) and O₂ molecules."], "caution": "Some of these results are doubtful; see the notes after them.", "structure": {"cell": {"a": 4.257, "b": 4.064, "c": 7.303, "beta": 100.55}, "sites": [["La", "2e", 0.2032, 0.25, 0.3354], ["As", "2e", 0.3696, 0.25, 0.9246], ["O", "2e", 0.7478, 0.25, 0.4931]], "relaxed_in": "r²SCAN", "before_relaxation": {"source": "a calculated one from the Alexandria database", "space_group": "P2_1/m", "cell": {"a": 4.183, "b": 4.022, "c": 7.706, "beta": 95.15}, "sites": [["La", "2e", 0.2265, 0.25, 0.3425], ["As", "2e", 0.3231, 0.25, 0.9479], ["O", "2e", 0.7496, 0.25, 0.4951]]}}, "values": {"formation_energy_eV_per_atom": -2.514, "energy_above_hull_meV_per_atom": 20, "cohesive_energy_eV_per_atom": 5.73, "band_gap_eV": 0.0, "states_at_fermi_level_per_eV_per_atom": 0.14, "unenhanced_sommerfeld_coefficient_mJ_per_K2_per_mol_of_atoms": 0.33, "density_g_per_cm3": 6.14, "volume_Å3_per_atom": 20.7, "magnetic_order": "none", "dimensions_of_bonding": 3, "is_polar": false, "nearest_neighbours_Å": {"La–O": 2.38, "As–As": 2.48}, "neighbours": {"La": "4 O (2 at 2.38, 1 at 2.39 and 1 at 2.43 Å) and 5 As (1 at 3.21, 2 at 3.46 and 2 at 3.51 Å) [2 more As at 4.21 to 4.23 Å]", "As": "2 As at 2.48 Å (110° apart) and 5 La (1 at 3.21, 2 at 3.46 and 2 at 3.51 Å)", "O": "4 La (2 at 2.38, 1 at 2.39 and 1 at 2.43 Å)"}, "shortest_distances_of_other_pairs_Å": {"La–La": 3.75}, "lowest_mixture_of_other_formulas": [{"formula": "La4As3O4", "space_group": "Amm2", "share_of_atoms": 0.917, "formation_energy_eV_per_atom": -2.764, "structure_is_by_analogy": true}, {"formula": "As", "share_of_atoms": 0.083}], "energy_above_that_mixture_meV_per_atom": 20, "lower_form_from_a_second_start": {"space_group": "Cmcm", "cell": {"a": 4.201, "b": 13.962, "c": 4.13}, "sites": [["La", "4c", 0, 0.1646, 0.25], ["As", "4c", 0, 0.4529, 0.25], ["O", "4c", 0, 0.7449, 0.25]]}}, "notes_on_the_results": {"notes": ["Through its 5 As and 4 O, La shares faces with 4 La, edges with 8 La, and corners with 4 La.", "Started from a learned potential's guess instead, DFT relaxes the crystal into another form, with space group Cmcm and 20.19 Å³ per atom, which is 20 meV per atom lower.", "Neighbours in that form: La has 4 O (2 at 2.38 and 2 at 2.42 Å) and 4 As at 3.37 Å [2 more As at 3.63 Å]. As has 2 As at 2.45 Å (115° apart) and 4 La at 3.37 Å. O has 4 La (2 at 2.38 and 2 at 2.42 Å). The shortest La–La distance is 3.79 Å.", "The other values and the later notes are of the crystal, and not of that form.", "Another structure of this formula, one from Alexandria in space group Cmcm, lies 20 meV per atom below the crystal. That structure has a formation energy of −2.534 eV per atom and 20.2 Å³ per atom, and is listed with 6 atoms in its primitive cell. On its own mesh of k-points, that structure's gap is zero in r²SCAN.", "No lower state came from starting with parallel spins.", "It has no gap, as the valence and conduction bands overlap, by at least 0.36 eV.", "Its bands, in r²SCAN, touch or overlap only slightly, and that functional can close a real gap."]}, "run_times": {"relaxation_and_ground_state": ["The learned potential PET-MAD, first guess at the structure, which DFT may not use (6 atoms): 17 s on 4 vCPUs (AMD EPYC).", "r²SCAN single point, 10 runs (6 atoms): from 6 s (270 k-points, light settings) to 14 s (720 k-points) on 4 vCPUs, summing to 99 s.", "r²SCAN relaxation, 2 runs (6 atoms): 8 s (72 k-points, 6 steps) and 19 s (324 k-points, 8 steps) on 4 vCPUs.", "r²SCAN relaxation, 3 runs (6 atoms): from 11 s (324 k-points, 3 steps) to 15 s (720 k-points, 5 steps) on 16 vCPUs, summing to 41 s.", "r²SCAN relaxation (6 atoms, 720 k-points, 6 steps): 4 s on one H100 GPU.", "r²SCAN single point with band energies, 4 runs (6 atoms, 360 k-points): from 9 s (bands at 31 k-points) to 59 s (bands at 1,683 k-points) on 4 vCPUs, summing to 2.2 min.", "Together these used 29 vCPU-minutes and 4 s of an H100."]}}